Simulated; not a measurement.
{"series": "A free film of monoclinic (P2₁/c) ZrO2 with (001) faces, 6 layers of cations thick, at its crystal's own lattice, with n × (HF taken up) on each face of the cell", "what_changes": "the number n", "about": "These values are gathered from the members' own records, and the series may have further members that aren't given here. A pair of members is compared in the methods that have both. The methods disagree on it if two put it in opposite orders, each by more than any stated margin, and it's otherwise too close to tell if one is within that margin. Signs are counted likewise. A percentage is null where the mean size is within the margin. Agreement between methods doesn't show that they're right.", "quantities": [{"quantity": "the mean surface energy of its two faces, against free HF at 0 K, in J/m²", "methods_and_checks": ["Single points, in VASP unless another code is named, on r²SCAN+rVV10 structures that the learned potential PET-MAD searched, at 0 K with static nuclei. One-shot HSE06 is HSE06's energy and levels on r²SCAN+rVV10's orbitals, without self-consistency. It hasn't been checked against measurements. A search with twice the effort, from another seed, found a lower form, by over 0.02 J/m², in 3 of 34 films with an ending or moved ions that keep their phase. The largest gain was 0.09 J/m², or 8% of their mean surface energy. The records give the forms so found, but a film with no such start may have missed as much."], "members": [{"member": "n = 1", "r²SCAN+rVV10": 0.265, "r²SCAN": 0.105, "PBEsol": 0.126, "LDA": 0.133, "one-shot HSE06": 0.112, "HSE06": 0.109}, {"member": "n = 2", "r²SCAN+rVV10": -0.698, "r²SCAN": -0.788, "PBEsol": -0.672, "LDA": -0.876, "one-shot HSE06": -0.672, "HSE06": -0.678}], "agreement": {"margin": 0.02, "all methods": {"on_each_member's_sign": {"agree": 2, "disagree": 0}, "on_each_pair's_order": {"agree": 1, "disagree": 0}}, "r²SCAN against r²SCAN+rVV10": {"on_each_member's_sign": {"agree": 2, "disagree": 0}, "on_each_pair's_order": {"agree": 1, "disagree": 0}, "mean_difference": -0.125, "mean_absolute_difference_as_percent_of_the_mean_size": 26.0, "mean_absolute_difference_in_changes_between_members_as_percent_of_their_mean_size": 7.3}, "PBEsol against r²SCAN+rVV10": {"on_each_member's_sign": {"agree": 2, "disagree": 0}, "on_each_pair's_order": {"agree": 1, "disagree": 0}, "mean_difference": -0.0565, "mean_absolute_difference_as_percent_of_the_mean_size": 17.1, "mean_absolute_difference_in_changes_between_members_as_percent_of_their_mean_size": 17.1}, "LDA against r²SCAN+rVV10": {"on_each_member's_sign": {"agree": 2, "disagree": 0}, "on_each_pair's_order": {"agree": 1, "disagree": 0}, "mean_difference": -0.155, "mean_absolute_difference_as_percent_of_the_mean_size": 32.2, "mean_absolute_difference_in_changes_between_members_as_percent_of_their_mean_size": 4.8}, "one-shot HSE06 against r²SCAN+rVV10": {"on_each_member's_sign": {"agree": 2, "disagree": 0}, "on_each_pair's_order": {"agree": 1, "disagree": 0}, "mean_difference": -0.0635, "mean_absolute_difference_as_percent_of_the_mean_size": 18.6, "mean_absolute_difference_in_changes_between_members_as_percent_of_their_mean_size": 18.6}, "HSE06 against r²SCAN+rVV10": {"on_each_member's_sign": {"agree": 2, "disagree": 0}, "on_each_pair's_order": {"agree": 1, "disagree": 0}, "mean_difference": -0.068, "mean_absolute_difference_as_percent_of_the_mean_size": 18.3, "mean_absolute_difference_in_changes_between_members_as_percent_of_their_mean_size": 18.3}}}, {"quantity": "the film's energy over the compound's usual crystal, against free HF at 0 K, in meV per cation", "methods_and_checks": ["Single points, in VASP unless another code is named, on r²SCAN+rVV10 structures that the learned potential PET-MAD searched, at 0 K with static nuclei. One-shot HSE06 is HSE06's energy and levels on r²SCAN+rVV10's orbitals, without self-consistency. It hasn't been checked against measurements. A search with twice the effort, from another seed, found a lower form, by over 0.02 J/m², in 3 of 34 films with an ending or moved ions that keep their phase. The largest gain was 0.09 J/m², or 8% of their mean surface energy. The records give the forms so found, but a film with no such start may have missed as much."], "members": [{"member": "n = 1", "r²SCAN+rVV10": 74.1, "r²SCAN": 29.2, "PBEsol": 35.1, "LDA": 37.2, "one-shot HSE06": 31.4, "HSE06": 30.5}, {"member": "n = 2", "r²SCAN+rVV10": -194.9, "r²SCAN": -220.0, "PBEsol": -187.6, "LDA": -244.8, "one-shot HSE06": -187.7, "HSE06": -189.4}], "agreement": {"margin": 3.0, "all methods": {"on_each_member's_sign": {"agree": 2, "disagree": 0}, "on_each_pair's_order": {"agree": 1, "disagree": 0}}, "r²SCAN against r²SCAN+rVV10": {"on_each_member's_sign": {"agree": 2, "disagree": 0}, "on_each_pair's_order": {"agree": 1, "disagree": 0}, "mean_difference": -35.0, "mean_absolute_difference_as_percent_of_the_mean_size": 26.0, "mean_absolute_difference_in_changes_between_members_as_percent_of_their_mean_size": 7.4}, "PBEsol against r²SCAN+rVV10": {"on_each_member's_sign": {"agree": 2, "disagree": 0}, "on_each_pair's_order": {"agree": 1, "disagree": 0}, "mean_difference": -15.8, "mean_absolute_difference_as_percent_of_the_mean_size": 17.2, "mean_absolute_difference_in_changes_between_members_as_percent_of_their_mean_size": 17.2}, "LDA against r²SCAN+rVV10": {"on_each_member's_sign": {"agree": 2, "disagree": 0}, "on_each_pair's_order": {"agree": 1, "disagree": 0}, "mean_difference": -43.4, "mean_absolute_difference_as_percent_of_the_mean_size": 32.3, "mean_absolute_difference_in_changes_between_members_as_percent_of_their_mean_size": 4.8}, "one-shot HSE06 against r²SCAN+rVV10": {"on_each_member's_sign": {"agree": 2, "disagree": 0}, "on_each_pair's_order": {"agree": 1, "disagree": 0}, "mean_difference": -17.7, "mean_absolute_difference_as_percent_of_the_mean_size": 18.6, "mean_absolute_difference_in_changes_between_members_as_percent_of_their_mean_size": 18.6}, "HSE06 against r²SCAN+rVV10": {"on_each_member's_sign": {"agree": 2, "disagree": 0}, "on_each_pair's_order": {"agree": 1, "disagree": 0}, "mean_difference": -19.0, "mean_absolute_difference_as_percent_of_the_mean_size": 18.3, "mean_absolute_difference_in_changes_between_members_as_percent_of_their_mean_size": 18.3}}}, {"quantity": "the film's gap, in eV", "methods_and_checks": ["Single points, in VASP unless another code is named, on r²SCAN+rVV10 structures that the learned potential PET-MAD searched, at 0 K with static nuclei. One-shot HSE06 is HSE06's energy and levels on r²SCAN+rVV10's orbitals, without self-consistency. The crystals' ionisation energies in HSE06, one-shot or self-consistent, against 9 from photoemission on oxides and GaN: 7% off on average (our mark is 10%), and 3 are too large in size; the changes between them are 71% off (mark 50%), and 24 of 27 go the right way. This missed our marks. A search with twice the effort, from another seed, found a lower form, by over 0.02 J/m², in 3 of 34 films with an ending or moved ions that keep their phase. The largest gain was 0.09 J/m², or 8% of their mean surface energy. The records give the forms so found, but a film with no such start may have missed as much. With hydrogen on the faces, the levels depend on which of several nearly tied arrangements is lowest. In 33 of our first 94 watered films with several forms, those within 0.1 eV of each other differed by over 0.5 eV in the vacuum's step, and by up to 1.9 eV, or 30% of an ionisation energy. One-shot gaps are wider than self-consistent ones by 10% in TiO2, 32% in CeO2, and within 5% of them in our other compounds that had both."], "members": [{"member": "n = 1", "r²SCAN+rVV10": 4.27, "one-shot HSE06": 5.46, "HSE06": 5.37}, {"member": "n = 2", "r²SCAN+rVV10": 4.49, "one-shot HSE06": 5.68, "HSE06": 5.59}], "agreement": {"margin": 0.05, "all methods": {"on_each_member's_sign": {"agree": 2, "disagree": 0}, "on_each_pair's_order": {"agree": 1, "disagree": 0}}, "one-shot HSE06 against r²SCAN+rVV10": {"on_each_member's_sign": {"agree": 2, "disagree": 0}, "on_each_pair's_order": {"agree": 1, "disagree": 0}, "mean_difference": 1.19, "mean_absolute_difference_as_percent_of_the_mean_size": 27.2, "mean_absolute_difference_in_changes_between_members_as_percent_of_their_mean_size": 0.0}, "HSE06 against r²SCAN+rVV10": {"on_each_member's_sign": {"agree": 2, "disagree": 0}, "on_each_pair's_order": {"agree": 1, "disagree": 0}, "mean_difference": 1.1, "mean_absolute_difference_as_percent_of_the_mean_size": 25.1, "mean_absolute_difference_in_changes_between_members_as_percent_of_their_mean_size": 0.0}}}, {"quantity": "the crystal's ionisation energy through the film's faces, as their mean, in eV", "methods_and_checks": ["Single points, in VASP unless another code is named, on r²SCAN+rVV10 structures that the learned potential PET-MAD searched, at 0 K with static nuclei. One-shot HSE06 is HSE06's energy and levels on r²SCAN+rVV10's orbitals, without self-consistency. The crystals' ionisation energies in HSE06, one-shot or self-consistent, against 9 from photoemission on oxides and GaN: 7% off on average (our mark is 10%), and 3 are too large in size; the changes between them are 71% off (mark 50%), and 24 of 27 go the right way. This missed our marks. A search with twice the effort, from another seed, found a lower form, by over 0.02 J/m², in 3 of 34 films with an ending or moved ions that keep their phase. The largest gain was 0.09 J/m², or 8% of their mean surface energy. The records give the forms so found, but a film with no such start may have missed as much. With hydrogen on the faces, the levels depend on which of several nearly tied arrangements is lowest. In 33 of our first 94 watered films with several forms, those within 0.1 eV of each other differed by over 0.5 eV in the vacuum's step, and by up to 1.9 eV, or 30% of an ionisation energy. One-shot gaps are wider than self-consistent ones by 10% in TiO2, 32% in CeO2, and within 5% of them in our other compounds that had both."], "members": [{"member": "n = 1", "r²SCAN+rVV10": 7.8, "one-shot HSE06": 8.53, "HSE06": 8.55}, {"member": "n = 2", "r²SCAN+rVV10": 7.5, "one-shot HSE06": 8.24, "HSE06": 8.28}], "agreement": {"margin": 0.05, "all methods": {"on_each_member's_sign": {"agree": 2, "disagree": 0}, "on_each_pair's_order": {"agree": 1, "disagree": 0}}, "one-shot HSE06 against r²SCAN+rVV10": {"on_each_member's_sign": {"agree": 2, "disagree": 0}, "on_each_pair's_order": {"agree": 1, "disagree": 0}, "mean_difference": 0.735, "mean_absolute_difference_as_percent_of_the_mean_size": 9.6, "mean_absolute_difference_in_changes_between_members_as_percent_of_their_mean_size": 3.3}, "HSE06 against r²SCAN+rVV10": {"on_each_member's_sign": {"agree": 2, "disagree": 0}, "on_each_pair's_order": {"agree": 1, "disagree": 0}, "mean_difference": 0.765, "mean_absolute_difference_as_percent_of_the_mean_size": 10.0, "mean_absolute_difference_in_changes_between_members_as_percent_of_their_mean_size": 10.0}}}, {"quantity": "the energy of the change from the bare film, against free HF at 0 K, in eV for each (HF taken up)", "methods_and_checks": ["Single points, in VASP unless another code is named, on r²SCAN+rVV10 structures that the learned potential PET-MAD searched, at 0 K with static nuclei. One-shot HSE06 is HSE06's energy and levels on r²SCAN+rVV10's orbitals, without self-consistency. It hasn't been checked against measurements. A search with twice the effort, from another seed, found a lower form, by over 0.02 J/m², in 3 of 34 films with an ending or moved ions that keep their phase. The largest gain was 0.09 J/m², or 8% of their mean surface energy. The records give the forms so found, but a film with no such start may have missed as much."], "members": [{"member": "n = 1", "r²SCAN+rVV10": -2.614, "r²SCAN": -2.471, "PBEsol": -2.381, "LDA": -2.859, "one-shot HSE06": -2.285, "HSE06": -2.29}, {"member": "n = 2", "r²SCAN+rVV10": -2.114, "r²SCAN": -1.984, "PBEsol": -1.859, "LDA": -2.275, "one-shot HSE06": -1.8, "HSE06": -1.805}], "agreement": {"margin": 0.03, "all methods": {"on_each_member's_sign": {"agree": 2, "disagree": 0}, "on_each_pair's_order": {"agree": 1, "disagree": 0}}, "r²SCAN against r²SCAN+rVV10": {"on_each_member's_sign": {"agree": 2, "disagree": 0}, "on_each_pair's_order": {"agree": 1, "disagree": 0}, "mean_difference": 0.136, "mean_absolute_difference_as_percent_of_the_mean_size": 5.8, "mean_absolute_difference_in_changes_between_members_as_percent_of_their_mean_size": 2.6}, "PBEsol against r²SCAN+rVV10": {"on_each_member's_sign": {"agree": 2, "disagree": 0}, "on_each_pair's_order": {"agree": 1, "disagree": 0}, "mean_difference": 0.244, "mean_absolute_difference_as_percent_of_the_mean_size": 10.3, "mean_absolute_difference_in_changes_between_members_as_percent_of_their_mean_size": 4.4}, "LDA against r²SCAN+rVV10": {"on_each_member's_sign": {"agree": 2, "disagree": 0}, "on_each_pair's_order": {"agree": 1, "disagree": 0}, "mean_difference": -0.203, "mean_absolute_difference_as_percent_of_the_mean_size": 8.6, "mean_absolute_difference_in_changes_between_members_as_percent_of_their_mean_size": 16.8}, "one-shot HSE06 against r²SCAN+rVV10": {"on_each_member's_sign": {"agree": 2, "disagree": 0}, "on_each_pair's_order": {"agree": 1, "disagree": 0}, "mean_difference": 0.321, "mean_absolute_difference_as_percent_of_the_mean_size": 13.6, "mean_absolute_difference_in_changes_between_members_as_percent_of_their_mean_size": 3.0}, "HSE06 against r²SCAN+rVV10": {"on_each_member's_sign": {"agree": 2, "disagree": 0}, "on_each_pair's_order": {"agree": 1, "disagree": 0}, "mean_difference": 0.316, "mean_absolute_difference_as_percent_of_the_mean_size": 13.4, "mean_absolute_difference_in_changes_between_members_as_percent_of_their_mean_size": 3.0}}}, {"quantity": "the mean surface stress, in N/m", "methods_and_checks": ["Single points, in VASP unless another code is named, on r²SCAN+rVV10 structures that the learned potential PET-MAD searched, at 0 K with static nuclei. One-shot HSE06 is HSE06's energy and levels on r²SCAN+rVV10's orbitals, without self-consistency. It hasn't been checked against measurements. A search with twice the effort, from another seed, found a lower form, by over 0.02 J/m², in 3 of 34 films with an ending or moved ions that keep their phase. The largest gain was 0.09 J/m², or 8% of their mean surface energy. The records give the forms so found, but a film with no such start may have missed as much."], "members": [{"member": "n = 1", "r²SCAN+rVV10": 1.27}, {"member": "n = 2", "r²SCAN+rVV10": 0.69}]}]}